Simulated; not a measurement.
{"formula": "RhCuGe2", "space_group": "Pmc2_1", "property": "optical response and colour of a metal", "method": {"name": "r²SCAN", "program": "dft", "known_error": "In our tests on 21 metals, its reflectance near 633 nm missed the measured one by 4 percentage points in the median, but by 19 to 28 in copper, TiN and AuAl₂, and in an earlier test by 38 in VN."}, "notes": ["The spectrum is that of independent particles, without local fields or spin–orbit coupling. The free electrons' damping isn't calculated, but taken as 0.1 eV. The transitions between bands are smeared by 0.1 eV, and their lifetimes, which would smooth peaks and dips, are left out.", "A reflectance is a flat surface's at normal incidence, and the colour is that of its mirror reflection in daylight. They and ε are means over polarisations. The film is free-standing and has that mean ε, and the sunlight is AM1.5G. The sphere is far smaller than the wavelength, and a value for a range is a mean over photon energy.", "r²SCAN puts the filled d bands of Cu too high, so any transitions from them begin too low, in a true metal by some tenths of an eV.", "The lowest plasmon is taken as the first energy at which ε₁ rises through zero with an ε₂ under 2, or under 5 if that zero is sharp. The strongest peak of energy loss can lie far higher. Over 8 eV ε₁ often grazes zero, so the plasmon can be many eV wide, and another zero could have counted. Its energy hasn't been tested against measurement."], "structure": {"cell": {"a": 3.504, "b": 6.082, "c": 5.611}, "sites": [["Rh", "2a", 0, 0.068, 0], ["Cu", "2b", 0.5, 0.4429, 0.0089], ["Ge", "2a", 0, 0.3251, 0.3282], ["Ge", "2b", 0.5, 0.1664, 0.6898]], "relaxed_in": "r²SCAN", "starting_structure": "a calculated one from the Open Quantum Materials Database"}, "values": {"unscreened_plasma_energy_of_free_electrons_eV": 4.42, "least_unscreened_plasma_energy_over_polarisations_eV": 2.67, "polarisation_of_plasmon_and_onset": "along a", "lowest_plasmon_eV": 18.36, "interband_onset_eV": null, "reflectance_percent": {"450 nm": 55, "550 nm": 56, "633 nm": 56, "650 nm": 57}, "permittivity_at_633_nm": {"ε1": -0.02, "ε2": 22}, "interband_ε2": {"0.5 eV": 57, "0.75 eV": 55, "1 eV": 35, "1.25 eV": 32, "1.5 eV": 27, "2 eV": 22, "3 eV": 16, "5 eV": 12}, "plasmonic_quality_−ε1/ε2_at_633_nm": 0.0, "colour_CIELAB": {"L*": 79, "a*": 0, "b*": 1, "C*": 1}, "sunlight_absorbed_by_an_opaque_piece_percent": 40, "daylight_through_a_10_nm_film_percent": 20, "width_of_hyperbolic_range_eV": 0.0, "absorption_of_a_small_sphere_in_water_um2_per_um3": {"400 to 700 nm": 13, "700 to 1350 nm": 4.8}, "mean_interband_ε2_from_800_to_2500_nm": 41}, "ground_state": {"method": "r²SCAN", "program": "dft", "energy_above_hull_meV_per_atom": 54, "magnetic_order": "none"}, "notes_on_the_results": {"notes": ["The free electrons' plasma energy is 4.42 eV (5.1 along a, 2.7 along b and 5.0 along c). The plasmon is given for light polarised along a, where the crystal conducts best. With the transitions between bands, the lowest plasmon lies at 18.36 eV, where that polarisation's ε₁ rises through zero and ε₂, with the free electrons' part, is 0.70.", "Up to 8 eV, the mean ε₂ of the transitions between bands has a local peak of 64 at 0.6 eV. For light polarised along a, the ε₂ of the transitions between bands is already over 1 at 0.3 eV, the lowest energy that is looked at, so no onset is given. A clear window, in which it stays under 1 just above the plasmon, is looked for only where the plasmon lies under 5 eV.", "At 633 nm, by axis, ε is −7.2 + 23i along a, 2.6 + 24i along b and 4.5 + 21i along c. Depending on the polarisation, it reflects 62% along a, 55% along b and 51% along c, a contrast of 11 points.", "The absorption of a small sphere of it in water has no strong, clear peak between 0.5 and 5 eV, but rises to 46 μm² per μm³ by 5 eV. The sphere's plasmon needs ε₁ near −3.5 and a small ε₂.", "From 0.31 eV to 2.85 eV, ε₁ is negative for one polarisation and positive for another, and that is the widest of several such stretches. But to count as hyperbolic it has to be larger in size than ε₂ in both, and no such range is 0.05 eV wide. Within that stretch it comes nearest at 0.46 eV, where ε is −67 + 94i along a, 29 + 41i along b and −51 + 84i along c."]}, "run_times": {"this_property": ["r²SCAN single point with independent-particle optics (8 atoms, 504 k-points, 252-point k-mesh for the optics, 113 bands, k·p interpolation between the k-points): 2.1 min on 4 vCPUs (Intel Xeon)."]}}